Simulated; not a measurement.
{"formula": "La6NiTe2", "space_group": "P-62m", "property": "electric field gradients and quadrupole couplings", "method": {"name": "r²SCAN+rVV10", "program": "our DFT code", "known_error": "These runs use our DFT code's usual PAW data, as the ground state did."}, "notes": ["The gradients are for atoms at rest. Vzz is the tensor's principal value of largest size. A coupling is the size of eQVzz/h, for the isotope's tabulated quadrupole moment Q (Stone, IAEA, INDC(NDS)-0833, 2021). A site's number counts its element's sites in the structure's order.", "Spin–orbit coupling is left out, which can move the gradients at and beside Te. In our tests it moved some heavy elements' by next to nothing, and Bi's in Bi₂Se₃ by over half."], "caution": "Some of these results are doubtful; see the notes after them.", "structure": {"cell": {"a": 8.797, "c": 4.06}, "sites": [["La", "3f", 0.4205, 0, 0], ["La", "3g", 0.7631, 0, 0.5], ["Ni", "1a", 0, 0, 0], ["Te", "2d", "1/3", "2/3", 0.5]], "relaxed_in": "r²SCAN+rVV10", "starting_structure": "a calculated one from the Alexandria database"}, "values": {"sites": {"La1": {"Vzz_1e21_V_per_m2": 10.3, "asymmetry": 0.22, "Vzz_axis": "at right angles to c (towards a neighbouring Ni)", "isotope": "139La", "quadrupole_coupling_size_MHz": 51.4, "highest_NQR_line_MHz": 11.0}, "La2": {"Vzz_1e21_V_per_m2": 3.57, "asymmetry": 0.16, "Vzz_axis": "at right angles to c", "isotope": "139La", "quadrupole_coupling_size_MHz": 17.8, "highest_NQR_line_MHz": 3.8}, "Ni": {"Vzz_1e21_V_per_m2": 6.39, "asymmetry": 0.08, "isotope": "61Ni", "quadrupole_coupling_size_MHz": 25.0, "highest_NQR_line_MHz": 12.5}, "Te": {"Vzz_1e21_V_per_m2": -7.55, "asymmetry": 0.01}}}, "ground_state": {"method": "r²SCAN+rVV10", "program": "our DFT code", "energy_above_hull_meV_per_atom": 16, "magnetic_order": "ferromagnetic"}, "notes_on_the_results": {"notes": ["The gradient at Ni is less sure than the known error says. In our repeats of gradients over 0.3 × 10²¹ V/m² that passed our other checks, our DFT code's and VASP's sizes differed by over a quarter at 17 of 48 sites of Ni, against 4% of the sites of most other elements.", "At Ni and Te, a coarser mesh of k-points may change the gradient by up to a quarter, or by 0.04 × 10²¹ V/m² where it is small.", "The gradients are those of the magnetic state, whose order, uneven filling of the orbitals or slight distortion can give a site a gradient or an asymmetry that the structure's symmetry forbids. Where it makes a site's atoms differ, the largest is given. Vzz runs from +8.3 to +10.3 at La1 and from +2.40 to +3.57 at La2. An NQR line leaves out the hyperfine field of that order, which would split it.", "The remaining notes are on the crystal's structure and ground state.", "DFT often gives a metal weak moments that the real one lacks, so this one's may not be real.", "In its magnetic order, a distortion shifts atoms by up to 0.03 Å, which is averaged out in the structure that is given."]}, "run_times": {"this_property": ["Our DFT code, r²SCAN+rVV10 single point with electric field gradients (9 atoms, 1,440 k-points, spin-polarised): 16 min on 16 vCPUs (Intel Xeon).", "Our DFT code, r²SCAN+rVV10 single point with electric field gradients on a coarser k-mesh as a check (9 atoms, 660 k-points, spin-polarised): 8.0 min on 16 vCPUs (Intel Xeon).", "Together these used 6.4 vCPU-hours."]}}